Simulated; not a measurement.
{"formula": "NH4GaF4", "space_group": "I4/mcm", "property": "Seebeck coefficient against doping and temperature", "of": {"carriers": "holes"}, "method": {"name": "Boltzmann equation at a constant relaxation time, on HSE06's bands with spin–orbit coupling", "program": "The DFT code and BoltzTraP2 26.3.1", "known_error": "In our only tests with gaps over 1 eV in r²SCAN, on three oxides and TiCoSb, whose gaps reach 2.2 eV, it fell short of all 14 measured coefficients, typically by a third. Our tests had bands that were fitted to HSE06's levels at fewer k-points."}, "notes": ["Each mass is that of one parabolic band with as many holes and the same conductivity or Seebeck coefficient.", "The values without an axis are for grains of all orientations side by side.", "While one sign of carrier conducts, the coefficient depends on how the relaxation time changes with energy, and not on its length. The second set of values has scattering in proportion to the density of states, which in doped crystals missed measurements by more, nearly always falling short, and sometimes had the wrong sign.", "Doping only moves the Fermi level in the static crystal's bands, which is crude at 10²¹ per cm³. Phonon drag and polarons are left out, and whether the crystal can be so doped or so heated isn't calculated.", "The remaining notes are on the crystal's structure and ground state.", "A real form can lie above another if it is made at high pressure or temperature. DFT can also misrank two forms, as r²SCAN puts rutile above anatase, and hcp Co above bcc.", "The gap in r²SCAN+rVV10 is typically 20 to 30% too narrow, by our tests."], "caution": "Some of these results are doubtful; see the notes after them.", "values": {"net_doping_per_cm3": [1e+18, 1e+19, 1e+20, 1e+21], "seebeck_coefficient_microvolt_per_K": {"300 K": [618, 421, 234, 119], "600 K": [785, 587, 392, 216], "900 K": [858, 660, 462, 271]}, "seebeck_coefficient_with_scattering_by_density_of_states_microvolt_per_K": {"300 K": [543, 346, 155, -5], "600 K": [672, 474, 277, 92], "900 K": [750, 552, 354, 161]}, "seebeck_coefficient_by_axis_microvolt_per_K": {"a": {"300 K": [649, 453, 270, 161], "600 K": [822, 624, 428, 246], "900 K": [880, 682, 484, 289]}, "c": {"300 K": [603, 406, 216, 85], "600 K": [755, 557, 362, 187], "900 K": [836, 638, 440, 250]}}, "conductivity_over_relaxation_time_1e18_per_ohm_m_s": {"300 K": [0.012, 0.12, 1.1, 6.8], "600 K": [0.0053, 0.053, 0.51, 4.3], "900 K": [0.0032, 0.032, 0.32, 3.0]}, "conductivity_over_relaxation_time_by_axis_1e18_per_ohm_m_s": {"a": {"300 K": [0.0057, 0.057, 0.55, 4.5], "600 K": [0.0035, 0.035, 0.35, 3.2], "900 K": [0.0025, 0.025, 0.25, 2.4]}, "c": {"300 K": [0.024, 0.24, 2.2, 11], "600 K": [0.0087, 0.087, 0.84, 6.5], "900 K": [0.0047, 0.047, 0.47, 4.2]}}, "fermi_level_below_the_valence_band_top_eV": {"300 K": [-0.12, -0.06, 0.0, 0.09], "600 K": [-0.34, -0.22, -0.1, 0.03], "900 K": [-0.59, -0.41, -0.24, -0.05]}, "conductivity_mass_in_electron_masses": {"300 K": [2.4, 2.4, 2.6, 4.2], "600 K": [5.4, 5.4, 5.5, 6.6], "900 K": [8.7, 8.7, 8.8, 9.5]}, "seebeck_mass_in_electron_masses": {"300 K": [2.6, 2.6, 2.8, 4.5], "600 K": [4.8, 4.8, 4.9, 5.5], "900 K": [5.6, 5.6, 5.6, 5.8]}, "highest_power_factor_over_relaxation_time_1e10_W_per_m_K2_s": {"300 K": 9.5, "600 K": 20, "900 K": 22}, "doping_at_that_power_factor_per_cm3": {"300 K": 1e+21, "600 K": 1e+21, "900 K": 1e+21}, "seebeck_coefficient_at_that_power_factor_microvolt_per_K": {"300 K": 119, "600 K": 216, "900 K": 271}, "gap_of_these_bands_eV": 7.85}, "structure": {"cell": {"a": 5.218, "c": 12.646}, "sites": [["N", "4b", 0, 0.5, 0.25], ["H", "16l", 0.1123, 0.6123, 0.2026], ["Ga", "4c", 0, 0, 0], ["F", "8f", 0, 0, 0.1452], ["F", "8h", 0.1825, 0.6825, 0]], "relaxed_in": "r²SCAN+rVV10", "starting_structure": "a calculated one from the Materials Project"}, "ground_state": {"method": "r²SCAN+rVV10", "program": "dft", "energy_above_hull_meV_per_atom": 26, "magnetic_order": "none"}, "notes_on_the_results": {"notes": ["HSE06's levels were calculated at every k-point. A rough fit to them, from r²SCAN's bands, served only to choose the first of those k-points.", "The bands have a gap of 7.85 eV, against a gap of 6.44 eV in r²SCAN with spin–orbit coupling.", "Within 0.3 eV of their top, the valence bands have maxima at Γ (one valley), at Γ (one valley, 0.10 eV lower), at Γ (one valley, 0.13 eV lower) and at the zone-boundary point k = (0.5, 0.5, 0) (2 valleys, 0.13 eV lower). Here k is in the reciprocal axes of the conventional cell. Valleys with a barrier of under 15 meV between them count as one. Where two bands cross, the interpolation can make the crossing look like a valley.", "The sums count the calculated bands' states within 1.2 eV of the band edges, with BoltzTraP2's limit on the Fermi function's argument (fd._FD_XMAX) set to 60. For the second set, our script finds the mean squared velocity at each energy in bins of 0.005 meV, on up to eight randomly shifted k-meshes.", "BoltzTraP2 interpolated the bands from 69 k-points that symmetry leaves distinct, and misses further points near the edges by about 1 meV. As a check, the sums were repeated with those further points in the interpolation, with other random shifts. That changes the given tables of Seebeck coefficients and conductivities by 1% or less, with a coefficient's size taken as at least 86 μV/K and at most 500.", "The highest power factor is sought among the dopings of 10¹⁷ to 10²¹ per cm³ that give the coefficient the carriers' own sign, and leave the Fermi level within 0.5 eV of the gap. At 300, 600 and 900 K it is still rising at one of those limits.", "The remaining notes are on the crystal's structure and ground state.", "The crystal lies 26 meV per atom above another structure of this formula, one built by analogy with a form of NH₄AlF₄, in space group P4_2/mbc."]}, "run_times": {"this_property": ["r²SCAN single point, 2 runs (20 atoms): 7 s (75 k-points) and 10 s (200 k-points) on 4 vCPUs (AMD EPYC).", "r²SCAN single point with band energies, 2 runs (20 atoms, 75 k-points): 7 s (bands at 10 k-points) and 10 s (bands at 38 k-points) on 4 vCPUs (AMD EPYC).", "r²SCAN+SOC single point with band energies, 5 runs (20 atoms, 75 k-points): from 6 s (bands at 4 k-points) to 12 s (bands at 43 k-points) on 16 vCPUs (AMD EPYC), summing to 43 s.", "Gaussian-process model of a hybrid's correction to the bands, 5 runs: 1 to 3 s each on 4 vCPUs (AMD EPYC), summing to 8 s.", "HSE06+SOC single point with band energies, 4 runs (20 atoms, 32 k-points, light settings): from 51 s to 71 s (both of those: bands at 12 k-points) on 16 vCPUs (AMD EPYC), summing to 4.2 min.", "HSE06+SOC single point with band energies, 2 runs (20 atoms, 32 k-points, light settings): 53 s (bands at 4 k-points) and 5.2 min (bands at 89 k-points) on 16 vCPUs (Intel Xeon).", "BoltzTraP2, band interpolation and Boltzmann transport, 2 runs (20 atoms, 15 bands): 38 s (93 irreducible k-points) and 39 s (69 irreducible k-points) on 4 vCPUs (AMD EPYC).", "BoltzTraP2, band interpolation and search for valleys (20 atoms, 15 bands, 69 irreducible k-points): 3 s on 4 vCPUs (AMD EPYC).", "Together these used 3.1 vCPU-hours."]}}